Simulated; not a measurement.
{"formula": "ScFeGa", "space_group": "Amm2", "property": "plasma frequency and Fermi velocity", "method": {"name": "r²SCAN", "program": "The DFT code and BoltzTraP2 26.3.1", "known_error": "In our tests on 28 metals, its plasma frequencies missed the measured ones by 13% in the median and were mostly too high, most of all in the magnets Fe and FeSn, at 1.7 and 2.6 times the measured."}, "notes": ["BoltzTraP2 interpolated the bands from 496 irreducible k-points. The sums over the Fermi surface are at 300 K, without spin–orbit coupling. The plasma frequency is Drude's, unscreened. All electrons are taken to have one mean free path λ, which isn't calculated. Correlations that make electrons heavier are left out.", "These are the figures of the magnetic order that is given, and can change much with that order.", "The remaining notes are on the crystal's structure and ground state.", "r²SCAN puts the magnetic metals Cr, Fe and Co too low in energy beside many of their compounds, so one that has been made can seem unstable, most of all where that element is among its competing phases.", "r²SCAN can give a metal moments that are too large, or that the real one lacks, and can choose the wrong order."], "structure": {"cell": {"a": 8.4, "b": 5.154, "c": 8.773}, "sites": [["Sc", "4c", 0.1769, 0, 0], ["Sc", "4c", 0.3058, 0, 0.3381], ["Fe", "2a", 0, 0, 0.4994], ["Fe", "2b", 0.5, 0, 0.838], ["Fe", "4d", 0, 0.2351, 0.256], ["Ga", "4c", 0.2401, 0, 0.6773], ["Ga", "4e", 0.5, 0.2439, 0.0825]], "relaxed_in": "r²SCAN", "starting_structure": "a guess, made by putting other elements into another crystal's structure, and relaxing or resizing it with learned potentials"}, "values": {"plasma_frequency_eV": 2.29, "rms_fermi_velocity_1e5_m_per_s": 2.98, "resistivity_times_mean_free_path_1e-16_ohm_m2": 30.8, "lowest_plasma_frequency_eV": 1.93, "highest_plasma_frequency_eV": 2.59, "resistivity_times_mean_free_path_along_best_axis_1e-16_ohm_m2": 25.5, "resistivity_times_mean_free_path_along_worst_axis_1e-16_ohm_m2": 41.4, "spin_polarisation_of_current_percent": 25}, "ground_state": {"method": "r²SCAN", "program": "dft", "energy_above_hull_meV_per_atom": 37, "magnetic_order": "ferromagnetic"}, "notes_on_the_results": {"notes": ["The plasma frequency is 2.59 eV along b, 2.31 along c and 1.93 along a, with a root mean square of 2.29.", "The resistivity times λ is 25.5 × 10⁻¹⁶ Ω m² along b, 29.4 along c and 41.4 along a, with a harmonic mean of 30.8.", "The mean plasma frequency is 1.81 eV for the majority spin and 1.40 eV for the minority spin, which add in squares. In these sums the two spins have 0.15 and 0.21 states per eV and atom, with root-mean-square velocities of 3.67 and 2.38 × 10⁵ m/s. With one relaxation time, the current's spin polarisation is 25%, in favour of the majority spin."]}, "run_times": {"this_property": ["r²SCAN single point with band energies, 5 runs (12 atoms, 512 k-points, spin-polarised): from 54 s (bands at 496 k-points) to 95 s (bands at 78 k-points) on 16 vCPUs, summing to 6.1 min.", "BoltzTraP2, band interpolation and Boltzmann transport, 3 runs (12 atoms): from 4 s (13 bands, 78 irreducible k-points) to 6 s (14 bands, 496 irreducible k-points) on 4 vCPUs (AMD EPYC), summing to 15 s.", "Together these used 99 vCPU-minutes."]}}